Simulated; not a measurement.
{"formula": "MgPaBr6", "space_group": "C2/m", "property": "magnetic ground state among collinear orders", "method": {"name": "r²SCAN+rVV10", "program": "dft", "known_error": "On compounds of Ce, Yb and the actinides in our tests, it told rightly whether a magnet has a net moment or is an antiferromagnet in 29 of 41, and gave moments to 30 of 43 that have no magnetic order. Its competing phases and elements may have used any of our builds. Put on one zero, their energies agreed within 0.13 meV per atom in nine of ten, but about one magnetic run in fifty ended in another state."}, "notes": ["The moments are spins alone, and a site's is that within a sphere whose radius is about 0.4 of its atom's shortest bond.", "The values with spin–orbit coupling rest on a further run, with no atom moved and the spins started along c. All the others leave it out.", "Few compounds of Pa have been made, so a missing competing phase is likelier than usual.", "A partly filled 5f shell has several states in r²SCAN, and a calculation can end in one that is up to 0.1 eV per atom above the lowest, with another gap and another ranking of the magnetic orders.", "The moments on protactinium are the spins alone, without the orbital moment, which opposes the spin and is usually as large or larger. The real moments on protactinium, and their order, may be quite different, or they may vanish.", "r²SCAN puts the filled 5f levels of protactinium too high and the empty ones too low, so the real gap may be much wider than r²SCAN's, as it was by 1.5 to 2 eV in our tests of three dioxides.", "With spin–orbit coupling a gap in r²SCAN+rVV10 is usually too narrow, so it needn't be nearer the real one than the gap without."], "caution": "Some of these results are doubtful; see the notes after them.", "values": {"magnetic_order": "ferromagnetic", "kind_of_order_is_decided_in_this_method": false, "net_moment_μB_per_formula_unit": 1.0, "magnetisation_T": 0.046, "site_moments_μB": {"Pa": 0.97}, "with_spin_orbit": {"sizes_of_spin_moments_μB": {"Pa": 0.89}, "net_spin_moment_μB_per_formula_unit": 0.93}, "without_it_on_the_same_k_points": {"sizes_of_spin_moments_μB": {"Pa": 0.97}, "net_spin_moment_μB_per_formula_unit": 1.0}, "list_of_orders": [{"order": "spins opposed in 1/4 of the Pa–Pa pairs at 6.77 Å", "energy_meV_per_magnetic_atom": -0.1}, {"order": "spins opposed in half of the Pa–Pa pairs at 6.77 Å", "energy_meV_per_magnetic_atom": -0.1}, {"order": "parallel spins", "energy_meV_per_magnetic_atom": 0}, {"order": "spins opposed in 3/4 of the Pa–Pa pairs at 6.77 Å", "energy_meV_per_magnetic_atom": 0.0}]}, "structure": {"cell": {"a": 6.769, "b": 11.709, "c": 6.768, "beta": 108.32}, "sites": [["Mg", "2a", 0, 0, 0], ["Pa", "2d", 0, 0.5, 0.5], ["Br", "4i", 0.2493, 0, 0.7549], ["Br", "8j", 0.2349, 0.1615, 0.2385]], "relaxed_in": "r²SCAN+rVV10", "starting_structure": "a calculated one from the Alexandria database"}, "ground_state": {"method": "r²SCAN+rVV10", "program": "dft", "energy_above_hull_meV_per_atom": 42}, "notes_on_the_results": {"notes": ["By their coarse meshes of k-points, the list's energies can be several meV off.", "The lowest orders that were compared lie within 1 meV per magnetic atom of each other, so in this method the crystal would order only below about 10 K, if at all, unless other pairs of spins couple more strongly.", "The magnetic order is undecided, since the lowest states are too close to rank with confidence. One of them has opposed spins and no net moment, and the values are for another.", "No state is clearly lower than this one, of those found from 11 collinear starts. The list's distances and energies, per Pa, are from rougher runs with fewer k-points, on the structure relaxed from parallel spins. With the full k-points, and relaxed only where that promised a gain, the best other state lies 0.1 meV per Pa lower. That is so slight that parallel spins are shown by convention. The gap depends on the order: in r²SCAN+rVV10 and on the same k-points, another state, with opposed spins and no net moment, has a gap that is 0.06 eV wider. The list leaves out the state without moments, which lies at +615."]}}